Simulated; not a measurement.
{"formula": "Zr6RuSe2", "space_group": "P-62m", "property": "optical response and colour of a metal", "method": {"name": "r²SCAN", "program": "dft", "known_error": "In our tests on 21 metals, its reflectance near 633 nm missed the measured one by 4 percentage points in the median, but by 19 to 28 in copper, TiN and AuAl₂, and in an earlier test by 38 in VN."}, "notes": ["The spectrum is that of independent particles, without local fields or spin–orbit coupling. The free electrons' damping isn't calculated, but taken as 0.1 eV. The transitions between bands are smeared by 0.1 eV, and their lifetimes, which would smooth peaks and dips, are left out.", "A reflectance is a flat surface's at normal incidence, and the colour is that of its mirror reflection in daylight. They and ε are means over polarisations. The film is free-standing and has that mean ε, and the sunlight is AM1.5G. The sphere is far smaller than the wavelength, and a value for a range is a mean over photon energy.", "The lowest plasmon is taken as the first energy at which ε₁ rises through zero with an ε₂ under 2, or under 5 if that zero is sharp. The strongest peak of energy loss can lie far higher. Over 8 eV ε₁ often grazes zero, so the plasmon can be many eV wide, and another zero could have counted. Its energy hasn't been tested against measurement."], "structure": {"cell": {"a": 7.613, "c": 3.57}, "sites": [["Zr", "3f", 0.4152, 0, 0], ["Zr", "3g", 0.7457, 0, 0.5], ["Ru", "1a", 0, 0, 0], ["Se", "2d", "1/3", "2/3", 0.5]], "relaxed_in": "r²SCAN", "starting_structure": "a calculated one from the Alexandria database"}, "values": {"unscreened_plasma_energy_of_free_electrons_eV": 3.51, "least_unscreened_plasma_energy_over_polarisations_eV": 2.3, "polarisation_of_plasmon_and_onset": "along c", "lowest_plasmon_eV": 19.02, "interband_onset_eV": null, "reflectance_percent": {"450 nm": 55, "550 nm": 57, "633 nm": 61, "650 nm": 61}, "permittivity_at_633_nm": {"ε1": -3.9, "ε2": 26}, "interband_ε2": {"0.5 eV": 52, "0.75 eV": 53, "1 eV": 42, "1.25 eV": 34, "1.5 eV": 36, "2 eV": 25, "3 eV": 15, "5 eV": 8.8}, "plasmonic_quality_−ε1/ε2_at_633_nm": 0.15, "colour_CIELAB": {"L*": 80, "a*": 1, "b*": 2, "C*": 3}, "sunlight_absorbed_by_an_opaque_piece_percent": 39, "daylight_through_a_10_nm_film_percent": 20, "width_of_hyperbolic_range_eV": 0.0, "absorption_of_a_small_sphere_in_water_um2_per_um3": {"400 to 700 nm": 14, "700 to 1350 nm": 3.7}, "mean_interband_ε2_from_800_to_2500_nm": 42}, "ground_state": {"method": "r²SCAN", "program": "dft", "energy_above_hull_meV_per_atom": 64, "magnetic_order": "none"}, "notes_on_the_results": {"notes": ["The free electrons' plasma energy is 3.51 eV (2.3 across c and 5.1 along c). The plasmon is given for light polarised along c, where the crystal conducts best. That polarisation's ε₁ first rises through zero at 3.50 eV, but with an ε₂ of 10 that is too damped to count as a plasmon. The lowest zero that is sharp, or has little loss, is the plasmon at 19.02 eV.", "For light polarised along c, the ε₂ of the transitions between bands is already over 1 at 0.3 eV, the lowest energy that is looked at, so no onset is given. A clear window, in which it stays under 1 just above the plasmon, is looked for only where the plasmon lies under 5 eV.", "At 633 nm, depending on the polarisation, it reflects 60% across c and 63% along c, a contrast of 4 points by the unrounded values.", "The absorption of a small sphere of it in water has no strong, clear peak between 0.5 and 5 eV, but rises to 61 μm² per μm³ by 5 eV. The sphere's plasmon needs ε₁ near −3.5 and a small ε₂.", "From 0.3 eV, the lowest energy that is looked at, to 1.80 eV, ε₁ is negative for one polarisation and positive for another, and that is the widest of several such stretches. But to count as hyperbolic it has to be larger in size than ε₂ in both, and no such range is 0.05 eV wide. Within that stretch it comes nearest at 0.64 eV, where ε is 22 + 51i across c and −24 + 52i along c."]}, "run_times": {"this_property": ["r²SCAN single point with independent-particle optics (9 atoms, 432 k-points, 149 bands, k·p interpolation between the k-points): 96 s on 4 vCPUs (AMD EPYC)."]}}